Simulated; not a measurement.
{"material": "amorphous Y₂O₃ on SiGe", "family": "amorphous insulators on silicon, germanium and other cubic channels", "design": {"channel": "SiGe", "host": "Y", "guest": null, "share": 0.3, "nitrogen": 0}, "what": "band alignment of amorphous Y₂O₃ and SiGe(001), as the mean of 10 stacks", "method": "A stack is periodic, with two abrupt interfaces on SiGe(001), and has no native oxide, interlayer, hydrogen or fixed charge. The insulator has just enough extra anions to take the electrons of the faces' cut bonds. The channel is an unstrained, ordered cell of eight atoms, and not a random alloy. The insulator was melted and quenched between the faces by the learned potential PET-MAD, with every mass set to 25 u, under restraints that keep the channel whole, its back bonds free of anions, the anions apart and the film unpolarised. Then r²SCAN relaxed it for up to about eight steps at one k-point, with the channel's inner planes held, and lined up the two sides by the potentials at their atoms. The insulator's edges are medians over 6 cells of the glass alone, which PET-MAD quenched and r²SCAN relaxed. They are from PBE0 with 1/ε∞ of exact exchange, in one snapshot of PET-MAD's zero-point and 300 K vibrations. The channel's edges are HSE06's at r²SCAN's lattice, with the valence edge raised as spin–orbit coupling raises r²SCAN's. The code is our DFT code, but for the channel's lattice and spin–orbit shift and the glass's ε∞, which are VASP's. The optical permittivity is from r²SCAN in VASP.", "check_against_measurements": {"summary": "This method failed its check, against internal photoemission from one group on 12 channels and photoemission from seven groups on silicon. Between channels, a change in the insulator's conduction edge over the channel's valence edge was 0.68 eV off (root mean square), where 0.5 was allowed and predicting no change gives 0.70. A change of insulator was 0.69 eV off for electrons, against 0.64, and 0.87 for holes, against 0.92. Without silica, both were about twice as far off as predicting no change. Against internal photoemission, the conduction edges of insulators other than silica lay 0.5 eV too low on silicon, on average, and 0.5 eV too high on germanium. Barriers for holes were 0.7 eV too high on average, and Al₂O₃'s and HfO₂'s on silicon 0.9 to 2.3 eV too high. Nine of the alloy channels weren't compared, SiGe among them. The channel's gap, which the barrier for electrons subtracts, is unchecked, as are the density, the permittivity and the bonds.", "properties": {}}, "caveats": ["The potential feels no long-range field, and it sets where the ions near the interface end up, and so the interface's dipole. Melting eight pairs again in r²SCAN moved their mean barriers by up to 0.7 eV, and the standard errors leave that out.", "A stack has a gap if r²SCAN gives it over 0.3 eV at its one k-point. The others are averaged in, and the mean is unsound if they are the majority.", "By our own rule, a cell is partly crystallised if its cations' strongest Bragg peak is over half a perfect crystal's. Glassy ones have 0.15 to 0.4 of it, and some lie between.", "The hybrid's gaps of these glasses can miss those of real films by about 2 eV either way. Silica's is 9.9 eV against a measured 8.9 (Afanas'ev and Stesmans, 2000)."], "percent_of_stacks_with_a_gap": 100.0, "channel_gap_ev": 0.881, "values": {"electron_barrier_ev": 1.813, "hole_barrier_ev": 2.77, "insulator_gap_ev": 5.463, "density_g_cm3": 4.997, "optical_permittivity": 3.81}, "standard_errors_of_sampling": {"electron_barrier_ev": 0.151, "hole_barrier_ev": 0.142, "insulator_gap_ev": 0.091, "density_g_cm3": 0.03, "optical_permittivity": 0.018}, "standard_deviation_between_stacks_ev": 0.435, "with_the_glass_edges_from": {"r2scan": {"electron_barrier_ev": 1.149, "hole_barrier_ev": 1.73}, "hse06": {"electron_barrier_ev": 1.42, "hole_barrier_ev": 2.454}, "dielectric_dependent_pbe0_at_rest": {"electron_barrier_ev": 1.798, "hole_barrier_ev": 2.93}}, "partly_crystallised_but_counted_with_the_rest": {"stacks": "1 of 10", "cells_of_the_glass": "3 of 6"}, "definitions": "The barrier for holes is the channel's valence edge less the insulator's, and that for electrons is the insulator's conduction edge less the channel's. By our own rule, the glass's valence edge passes over one filled level for every 20 anions, which in oxides usually puts it 0.2 to 0.7 eV under the highest, and with nitrogen can put it further. Its conduction edge passes over up to as many empty levels that are spread over fewer than ten atoms.", "run_times": ["r²SCAN and HSE06 on the channel's crystal in our DFT code (8 atoms): 40 s on 16 vCPUs (AMD EPYC).", "melt, quench and vibrations of the glass with PET-MAD, 6 runs (100 atoms): 794 to 1,457 s each on 4 vCPUs (AMD EPYC, Intel Xeon).", "r²SCAN relaxation of the glass in our DFT code, 6 runs (100 atoms): 71 to 793 s each on 16 vCPUs (AMD EPYC, Intel Xeon).", "levels of the glass in our DFT code, once with HSE06 and twice with dielectric-dependent PBE0, 6 runs (100 atoms): 268 to 374 s each on 16 vCPUs (AMD EPYC, Intel Xeon).", "melt and quench of the insulator on the channel with PET-MAD, 10 runs (219 atoms): 549 to 1,257 s each on 16 vCPUs (AMD EPYC, Intel Xeon).", "r²SCAN relaxation of the stack in our DFT code, 10 runs (219 atoms): 141 to 454 s each on 16 vCPUs (AMD EPYC, Intel Xeon)."]}